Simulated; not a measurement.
{"formula": "Sc3Co4P4", "space_group": "Immm", "property": "magnetic moments under pressure", "method": {"name": "r²SCAN, from cells of slightly less and more volume with the shape and atoms relaxed, at 0 K", "program": "dft", "known_error": "In our tests of r²SCAN on three strongly magnetic metals, the net moment's fall with pressure was within 12% of the measured one in two of them, but three times too small in YFe₂, and in 29 crystals whose d ln m/d ln V was 1 or more, another meta-GGA found no magnetic order in half, and typically differed by a factor of two in the rest."}, "notes": ["The remaining notes are on the crystal's structure and ground state.", "r²SCAN puts the magnetic metals Cr, Fe and Co too low in energy beside many of their compounds, so one that has been made can seem unstable, most of all where that element is among its competing phases."], "caution": "The crystal's structure or ground state is in some doubt; see the notes after the results.", "structure": {"cell": {"a": 3.693, "b": 6.39, "c": 12.19}, "sites": [["Sc", "2a", 0, 0, 0], ["Sc", "4j", 0.5, 0, 0.3761], ["Co", "8l", 0, 0.3004, 0.323], ["P", "4h", 0, 0.2067, 0.5], ["P", "4i", 0, 0, 0.2192]], "relaxed_in": "r²SCAN", "starting_structure": "a calculated one from the Open Quantum Materials Database"}, "values": {"log_moment_slope_with_log_volume": 6.49, "hydrostatic_bulk_modulus_GPa": 162}, "ground_state": {"method": "r²SCAN", "program": "dft", "energy_above_hull_meV_per_atom": 34, "magnetic_order": "antiferromagnetic"}, "notes_on_the_results": {"notes": ["With 2% less and more volume (steps of 0.02 in ln V), and the shape and atoms relaxed, in the same magnetic order, the pressure changes by +3.37 and −3.10 GPa, which is a bulk modulus of 162 GPa. Each 1% of volume changes a by 0.32%, b by 0.36% and c by 0.32%.", "The integral of the spin density's size, which is 0.24 μB per atom, changes by −14.07% when squeezed and by +11.91% when stretched, so d ln m/d ln V is 6.49.", "The remaining notes are on the crystal's structure and ground state.", "DFT often gives a metal weak moments that the real one lacks, so this one's may not be real."]}, "run_times": {"this_property": ["r²SCAN relaxation in a fixed cell, 6 runs (22 atoms, 300 k-points, spin-polarised): from 49 s (1 step) to 2.1 min (4 steps) on 16 vCPUs (AMD EPYC), summing to 7.5 min."]}}